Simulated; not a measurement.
{"formula": "MgAg12In3", "space_group": "P4/mmm", "property": "Bader charges", "method": {"name": "r²SCAN, with Bader's analysis of the density", "program": "our DFT code", "known_error": "In our tests on over 100 crystals, our DFT code's and VASP's mean charges of an element differed by 0.01 e in the median, and by about 0.3 e at most, in perchlorates, where our DFT code's match a calculation with all the electrons."}, "notes": ["Sites are numbered by element in the order of the structure's list, and are given only where an element's atoms differ by 0.05 e or more.", "A Bader charge is not an oxidation state: in a salt it's usually smaller, and in an alloy it also counts how the atoms share the space.", "Our own script averages the atoms' charges, and gives any maximum of the density on a bond between two like atoms of a non-metal or metalloid to those atoms.", "Electrons between the atoms, as in an electride, count as an atom's unless the density has a maximum there."], "values": {"mean_charges_e": {"Mg": 1.57, "Ag": -0.24, "In": 0.43}, "charges_of_unlike_sites_e": {"Ag1": -0.46, "Ag2": -0.14, "Ag3": -0.14, "Ag4": -0.35, "Ag5": -0.15}, "mean_basin_volumes_Å3": {"Mg": 6.2, "Ag": 19.1, "In": 18.4}}, "structure": {"cell": {"a": 4.2, "c": 16.438}, "sites": [["Mg", "1a", 0, 0, 0], ["Ag", "1c", 0.5, 0.5, 0], ["Ag", "1d", 0.5, 0.5, 0.5], ["Ag", "2h", 0.5, 0.5, 0.2478], ["Ag", "4i", 0, 0.5, 0.1214], ["Ag", "4i", 0, 0.5, 0.3736], ["In", "1b", 0, 0, 0.5], ["In", "2g", 0, 0, 0.2469]], "relaxed_in": "r²SCAN", "starting_structure": "a calculated one from the Alexandria database"}, "ground_state": {"method": "r²SCAN", "program": "our DFT code", "energy_above_hull_meV_per_atom": 9, "magnetic_order": "none"}, "run_times": {"this_property": ["Our DFT code, r²SCAN single point with Bader charges (16 atoms, 726 k-points): 18 s on 16 vCPUs (AMD EPYC)."]}}